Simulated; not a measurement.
{"formula": "CaIn2O4", "space_group": "Cmcm", "property": "Seebeck coefficient against doping and temperature", "of": {"carriers": "electrons"}, "method": {"name": "Boltzmann equation at a constant relaxation time, on HSE06's bands with spin–orbit coupling, as our own script fitted them to its levels and r²SCAN's", "program": "The DFT code and BoltzTraP2 26.3.1", "known_error": "In our only tests with gaps over 1 eV in r²SCAN, on three oxides and TiCoSb, whose gaps reach 2.2 eV, it fell short of all 14 measured coefficients, typically by a third. Our checks add no k-points between the lines that a note describes, so a value can occasionally be off by several times what they show, above all where many bands cross near an edge, as in a supercell."}, "notes": ["Each mass is that of one parabolic band with as many electrons and the same conductivity or Seebeck coefficient.", "The values without an axis are for grains of all orientations side by side.", "While one sign of carrier conducts, the coefficient depends on how the relaxation time changes with energy, and not on its length. The second set of values has scattering in proportion to the density of states, which in doped crystals missed measurements by more, nearly always falling short, and sometimes had the wrong sign.", "The highest power factor is sought among the dopings of 10¹⁷ to 10²¹ per cm³ that give the coefficient the carriers' own sign, and leave the Fermi level within 0.5 eV of the gap.", "Doping only moves the Fermi level in the static crystal's bands, which is crude at 10²¹ per cm³. Phonon drag and polarons are left out, and whether the crystal can be so doped or so heated isn't calculated.", "The remaining notes are on the crystal's structure and ground state.", "The gap of an oxide of Zn, Cd, In or tetravalent Sn in r²SCAN is often half the real one."], "caution": "The crystal's structure or ground state is in some doubt; see the notes after the results.", "values": {"net_doping_per_cm3": [1e+18, 1e+19, 1e+20, 1e+21], "seebeck_coefficient_microvolt_per_K": {"300 K": [-326, -145, -39, null], "600 K": [-415, -224, -76, null], "900 K": [-469, -275, -108, null]}, "seebeck_coefficient_with_scattering_by_density_of_states_microvolt_per_K": {"300 K": [-281, null, -22, null], "600 K": [-367, -179, -46, null], "900 K": [-419, -226, -70, null]}, "seebeck_coefficient_by_axis_microvolt_per_K": {"a": {"300 K": [-326, -145, -39, null], "600 K": [-416, -225, -77, null], "900 K": [-470, -276, -109, null]}, "b": {"300 K": [null, -145, -39, null], "600 K": [-415, -224, -75, null], "900 K": [-469, -274, -108, null]}, "c": {"300 K": [-325, null, -38, null], "600 K": [-415, -223, -75, null], "900 K": [-468, -274, -108, null]}}, "conductivity_over_relaxation_time_1e18_per_ohm_m_s": {"300 K": [0.1, 1.0, 9.2, null], "600 K": [0.099, 0.98, 9.1, null], "900 K": [0.096, 0.96, 9.0, null]}, "conductivity_over_relaxation_time_by_axis_1e18_per_ohm_m_s": {"a": {"300 K": [0.1, 1.0, 9.4, null], "600 K": [0.1, 0.99, 9.3, null], "900 K": [0.097, 0.96, 9.1, null]}, "b": {"300 K": [null, 0.96, 8.7, null], "600 K": [0.094, 0.93, 8.6, null], "900 K": [0.091, 0.9, 8.4, null]}, "c": {"300 K": [0.11, null, 9.7, null], "600 K": [0.1, 1.0, 9.5, null], "900 K": [0.1, 1.0, 9.4, null]}}, "fermi_level_above_the_conduction_band_bottom_eV": {"300 K": [-0.03, 0.05, 0.27, null], "600 K": [-0.12, 0.02, 0.27, null], "900 K": [-0.23, -0.04, 0.25, null]}, "conductivity_mass_in_electron_masses": {"300 K": [0.27, 0.28, 0.3, null], "600 K": [0.28, 0.29, 0.31, null], "900 K": [0.29, 0.29, 0.31, null]}, "seebeck_mass_in_electron_masses": {"300 K": [0.27, 0.27, 0.28, null], "600 K": [0.27, 0.27, 0.28, null], "900 K": [0.28, 0.28, 0.28, null]}, "highest_power_factor_over_relaxation_time_1e10_W_per_m_K2_s": {"300 K": 2.1, "600 K": 6.0, "900 K": 11}, "doping_at_that_power_factor_per_cm3": {"300 K": 1e+19, "600 K": 4e+19, "900 K": 6e+19}, "seebeck_coefficient_at_that_power_factor_microvolt_per_K": {"300 K": -132, "600 K": -132, "900 K": -136}, "gap_of_these_bands_eV": 3.18}, "structure": {"cell": {"a": 3.201, "b": 10.573, "c": 10.459}, "sites": [["Ca", "4c", 0, 0.1118, 0.25], ["In", "8f", 0, 0.3659, 0.0725], ["O", "4a", 0, 0, 0], ["O", "4c", 0, 0.4568, 0.25], ["O", "8f", 0, 0.2727, 0.6125]], "relaxed_in": "r²SCAN", "starting_structure": "a guess, made by putting other elements into another crystal's structure, and relaxing or resizing it with learned potentials"}, "ground_state": {"method": "r²SCAN", "program": "dft", "energy_above_hull_meV_per_atom": 14, "magnetic_order": "none"}, "notes_on_the_results": {"notes": ["The bands are r²SCAN's, corrected by a fit to HSE06's own levels at 41 k-points. Near the edges the fit misses a point that is left out of it by about 7 meV, on average.", "The bands have a gap of 3.18 eV, against a gap of 2.36 eV in r²SCAN with spin–orbit coupling.", "Within 0.3 eV of their bottom, the conduction bands have minima at Γ (one valley).", "The sums count the calculated bands' states within 1.2 eV of the band edges, with BoltzTraP2's limit on the Fermi function's argument (fd._FD_XMAX) set to 60. For the second set, our script finds the mean squared velocity at each energy in bins of 0.005 meV, on up to eight randomly shifted k-meshes.", "BoltzTraP2 interpolated the bands from 767 k-points that symmetry leaves distinct, and misses further points near the edges by about 2 meV. The crystal's lattice planes lie up to 10.5 Å apart, so each k-point near a band edge was put on a line of 12 across the zone, at right angles to those planes. As a check, the sums were repeated with lines of half as many, and with a Fourier series that is smoother from one line to the next, each time with other random shifts. That changes the given tables of Seebeck coefficients and conductivities by 5% or less, with a coefficient's size taken as at least 86 μV/K and at most 500. Any that it changes by over 5%, or doesn't give, is null, as is an axis's coefficient wherever its conductivity is. So is any mass or power factor that rests on one, or itself changes by over 10%, or whose best doping isn't settled.", "A Seebeck coefficient is also null where the Fermi level would lie over 0.5 eV beyond the gap, which wasn't calculated.", "The remaining notes are on the crystal's structure and ground state.", "The crystal lies 14 meV per atom above another structure of this formula, one built by analogy with a form of SrIn₂O₄, in space group Pnma."]}, "run_times": {"this_property": ["r²SCAN+SOC single point with band energies, 7 runs (14 atoms, 80 k-points): from 10 s (bands at 4 k-points) to 36 s (bands at 121 k-points) on 16 vCPUs (AMD EPYC), summing to 2.5 min.", "Gaussian-process model of a hybrid's correction to the bands, 3 runs: 2 to 3 s each on 4 vCPUs (AMD EPYC), summing to 7 s.", "HSE06+SOC single point with band energies, 2 runs (14 atoms, 24 k-points, light settings): 67 s (bands at 12 k-points) and 85 s (bands at 18 k-points) on 16 vCPUs (AMD EPYC).", "r²SCAN+SOC single point with band energies, 4 runs (14 atoms, 80 k-points, bands at 119 k-points): 25 to 43 s each on 16 vCPUs (Intel Xeon), summing to 2.5 min.", "BoltzTraP2, band interpolation and Boltzmann transport, 3 runs (14 atoms, 14 bands): from 29 s to 40 s (both of those: 767 irreducible k-points) on 4 vCPUs (AMD EPYC), summing to 1.7 min.", "BoltzTraP2, band interpolation and search for valleys (14 atoms, 14 bands, 297 irreducible k-points): 4 s on 4 vCPUs (AMD EPYC).", "Together these used 2.1 vCPU-hours."]}}